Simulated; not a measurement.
{"material": "amorphous Sn₆₂Ga₂₀Hf₁₀Si₈ oxide", "nominal_atomic_percent": {"Ga": 6.9, "Hf": 3.45, "O": 65.52, "Si": 2.76, "Sn": 21.38}, "how_its_cells_were_made": "The learned potential PET-MAD-S 1.6 cooled 6 melts of about 100 atoms (starting temperature 3200 to 3800 K) at 70 to 84 K/ps, with its pressure corrected to DFT's, to 45% of their starting temperature, and then to 300 K in a few ps. VASP, in r²SCAN+rVV10 without spin, then relaxed each glass's atoms and volume at 0 K. Springs kept the hot anions from pairing. So fast a quench leaves more disorder than a real glass has, and the composition may really crystallise or unmix.", "cells": 6, "density": {"method": "The volume that VASP's r²SCAN+rVV10 gave after the learned potential's quench.", "known_error": "It was 4% from the measured density (root mean square) in 45 oxide glasses and dense films.", "g_per_cm3": 6.3}, "thermal_conductivity": {"method": "Calculated by the harmonic theory of Allen and Feldman, in r²SCAN+rVV10 without spin, by our plane-wave PAW DFT code. That relaxed each cell's atoms again at its volume, to 0.003 eV/Å, and found its force constants by perturbation theory, at 500 eV and Γ. They were interpolated to 4×4×4 wavevectors, with the long-ranged forces of the Born charges. A mode's diffusivity sums its couplings to the others by the heat flux, and we gave that sum's delta function a Gaussian's standard deviation of 1.1 to 1.2 meV, which is four spacings of the lower half of the modes. The modes have Bose–Einstein statistics, and the structure is frozen at every temperature. Anharmonicity, the long free paths of sound waves, any electrons' heat and a film's interfaces are left out.", "known_error": "It usually reads low, and it failed its check on films. For about 55 bulk oxide glasses at room temperature, it gave a median 0.8 of the measured value, and 0.65 to 1.1 for eight in ten. About a quarter of those were measured as diffusivities, which we multiplied by our own heat capacities. For 19 oxide and nitride films the median was 0.8 too, but that range was 0.5 to 1.6, and it predicted the changes between one laboratory's films no better than assuming none. In–Zn and In–Ga–Zn oxides read 0.45 to 0.75, and no oxide of Hf or Zr could be checked. Other temperatures are nearly unchecked, and the cold values can be much lower still, as Si₃N₄'s was at 100 K.", "numerical_tests": "In tests on three to fourteen oxide cells each, other k-points, a higher cutoff or HSE06 moved the value at 300 K by under 2%. Twice the atoms moved Al₂O₃'s by 2%, and SiO₂'s by −1 ± 8%. VASP's force constants, with our own sum, agreed within 3% in two cells.", "cautions": ["Some of these results are doubtful; see the notes after them."], "at_300_k_w_per_m_k": 0.754, "its_standard_error_over_the_cells": 0.01, "by_cell_at_300_k_w_per_m_k": {"1": 0.785, "2": 0.708, "3": 0.736, "4": 0.799, "5": 0.739, "6": 0.755}, "thermal_diffusivity_at_300_k_mm2_per_s": 0.311, "by_temperature_w_per_m_k": {"100 K": 0.404, "150 K": 0.542, "200 K": 0.638, "250 K": 0.706, "300 K": 0.754, "400 K": 0.814, "500 K": 0.847, "600 K": 0.867}, "notes_on_the_results": {"cautions": ["In cell 6, some interpolated modes away from Γ are imaginary, and are left out."]}}, "minimum_thermal_conductivity": {"method": "Cahill and Pohl's formula, for comparison, with the speeds of sound from Voigt's averages of VASP's r²SCAN+rVV10 elastic constants. For those a learned potential proposed how the ions follow a strain.", "known_error": "For about 75 oxides and nitrides, the value at 300 K was a median 1.0 times the measured one, and 0.7 to 1.6 for eight in ten. Such cells' Young's moduli average about a fifth under the measured ones, so the speeds are probably a tenth low.", "longitudinal_and_transverse_speeds_km_per_s": [5.08, 2.61], "at_300_k_w_per_m_k": 0.95, "at_high_temperature_w_per_m_k": 1.1}, "thermodynamics": {"method": "Our harmonic sums over the same r²SCAN+rVV10 modes of our DFT code, at constant volume.", "known_error": "They weren't checked against measurements. They leave out anharmonicity, expansion, the glass transition and the configurational entropy.", "heat_capacity_j_per_g_k": {"100 K": 0.159, "150 K": 0.238, "200 K": 0.301, "250 K": 0.349, "300 K": 0.385, "400 K": 0.433, "500 K": 0.46, "600 K": 0.477}, "vibrational_entropy_at_300_k_j_per_k_and_mole_of_atoms": 19.2, "zero_point_energy_mev_per_atom": 72.0}, "vibrations": {"method": "Our sums over the same harmonic r²SCAN+rVV10 modes and Allen–Feldman diffusivities of our DFT code, with the cells pooled. A participation ratio is 1 where all atoms share a mode's energy equally.", "known_error": "They weren't checked against measurements. In four cells of various glasses, VASP's wavenumbers agreed within about 5 cm⁻¹ (root mean square). So small a cell describes the lowest band poorly, and overstates a localised mode's participation ratio.", "columns": ["per cent of the modes", "their mean diffusivity in mm²/s", "per cent of the conductivity at 300 K", "their mean participation ratio at Γ", "per cent of the infrared intensity at Γ, by the Born charges of every cell"], "by_wavenumber_per_cm": {"0 to 100": [8.3, 0.582, 21.1, 0.25, 1.2], "100 to 200": [18.7, 0.395, 31.0, 0.34, 5.2], "200 to 300": [17.0, 0.286, 18.9, 0.38, 12.5], "300 to 400": [12.3, 0.223, 9.6, 0.33, 17.0], "400 to 500": [11.8, 0.211, 7.5, 0.26, 16.7], "500 to 600": [10.9, 0.228, 6.2, 0.25, 18.5], "600 to 700": [9.2, 0.212, 4.0, 0.2, 12.3], "700 to 800": [6.8, 0.131, 1.5, 0.12, 6.0], "800 to 900": [2.8, 0.052, 0.2, 0.05, 3.8], "900 to 1000": [1.5, 0.059, 0.1, 0.04, 4.0], "1000 to 1100": [0.6, 0.042, 0.0, 0.03, 1.9], "1100 to 1200": [0.2, 0.02, 0.0, 0.02, 0.8]}}, "dielectric_response": {"method": "Perturbation theory in r²SCAN+rVV10 by our DFT code, on a shifted 2×2×2 mesh, with the ions' part from the harmonic modes at Γ. One soft mode can dominate that part in a cell, so these are medians over every cell.", "known_error": "These weren't themselves checked against measurements. In 356 oxide cells both constants were a median 2% above those of a method in VASP, whose static constant erred by about 25% against measured oxides. That one was 1.6 to 1.8 times too high for five of nine films with much La or Zr, and only 0.4 to 0.6 of the four highest measured constants, those of Nb₂O₅, SrTa₂O₆, LaLuO₃ and a bismuth borate.", "electronic_dielectric_constant": 3.98, "static_dielectric_constant": 15.2, "mean_born_charges_e": {"Ga": 3.04, "Hf": 4.88, "O": -2.06, "Si": 3.41, "Sn": 4.09}}, "run_times": ["r²SCAN+rVV10 relaxation, perturbation theory with a field and Allen–Feldman sums in our DFT code, 6 runs (96 to 104 atoms): 558 to 745 s each on 16 vCPUs (AMD EPYC)."]}